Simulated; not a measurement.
{"formula": "Rh3PdPt4", "space_group": "I4/mmm", "property": "relaxed structure and formation energy", "method": {"name": "r²SCAN", "program": "dft", "known_error": "On alloys and other crystals with few anions or none in our tests, it missed measured formation enthalpies by 0.05 eV per atom and volumes by 1.5% on average. Its competing phases and elements may have used any of our builds. Put on one zero, their energies agreed within 0.13 meV per atom in nine of ten, but about one magnetic run in fifty ended in another state."}, "notes": ["A learned potential took the relaxation's first steps, and DFT finished it. No distortion of lower symmetry was looked for, except any that an order of spins or orbitals brings, so the crystal may be unstable against one.", "The values with spin–orbit coupling rest on a further run, with no atom moved and the spins started along c. All the others leave it out.", "The hull is built from a list of measured and predicted phases of these elements, in the same method. Most of those were relaxed by a learned potential and then loosely by DFT, which in a few left the potential's cell as it was.", "In our tests the cohesive energies of 22 transition metals missed by 0.4 eV per atom on average, and a compound carries its elements' errors in proportion.", "The states at the Fermi level are averaged over about 0.1 eV.", "A label such as Rh1 counts that element's sites, in the structure's order.", "The formation energy is relative to fcc Rh, fcc Pd (ferromagnetic in r²SCAN, unlike the real metal; the moments lower that metal by about 10 meV per Pd atom) and fcc Pt.", "Our list of phases has no other structure of this formula, so none was compared.", "The magnetic orders were compared without spin–orbit coupling, which is strong on Rh, and can change which is lowest.", "r²SCAN can give a metal moments that are too large, or that the real one lacks, and can choose the wrong order."], "values": {"formation_energy_eV_per_atom": -0.017, "energy_above_hull_meV_per_atom": 15, "cohesive_energy_eV_per_atom": 5.41, "band_gap_eV": 0.0, "states_at_fermi_level_per_eV_per_atom": 1.44, "unenhanced_sommerfeld_coefficient_mJ_per_K2_per_mol_of_atoms": 3.4, "density_g_per_cm3": 16.85, "volume_Å3_per_atom": 14.73, "magnetic_order": "ferromagnetic", "kind_of_order_is_decided_in_this_method": true, "net_moment_μB_per_formula_unit": 4.07, "formation_energy_with_spin_orbit_eV_per_atom": -0.026, "band_gap_with_spin_orbit_eV": 0.0, "states_at_fermi_level_with_spin_orbit_per_eV_per_atom": 1.42, "dimensions_of_bonding": 3, "is_polar": false, "nearest_neighbours_Å": {"Rh–Pt": 2.74, "Rh–Pd": 2.75}, "neighbours": {"Rh1": "4 Pd at 2.75 Å and 8 Pt at 2.77 Å [cuboctahedron]", "Rh2": "8 Pt at 2.74 Å and 4 Rh at 2.75 Å [cuboctahedron]", "Pd": "4 Rh at 2.75 Å and 8 Pt at 2.77 Å [cuboctahedron]", "Pt": "6 Rh (4 at 2.74 and 2 at 2.77 Å), 4 Pt at 2.75 Å and 2 Pd at 2.77 Å [cuboctahedron]"}, "shortest_distances_of_other_pairs_Å": {"Pd–Pd": 3.88}, "lowest_mixture_of_other_formulas": [{"formula": "RhPt", "space_group": "I4_1/amd", "share_of_atoms": 0.75, "formation_energy_eV_per_atom": -0.029, "structure_is_from": "Alexandria"}, {"formula": "PdPt", "space_group": "R-3m", "share_of_atoms": 0.25, "formation_energy_eV_per_atom": -0.04, "structure_is_from": "the Materials Project"}], "energy_above_that_mixture_meV_per_atom": 15}, "structure": {"cell": {"a": 3.882, "c": 15.636}, "sites": [["Rh", "2a", 0, 0, 0], ["Rh", "4e", 0, 0, 0.2502], ["Pd", "2b", 0, 0, 0.5], ["Pt", "8g", 0, 0.5, 0.1263]], "relaxed_in": "r²SCAN", "before_relaxation": {"source": "a calculated one from the Alexandria database", "space_group": "I4/mmm", "cell": {"a": 3.914, "c": 15.708}, "sites": [["Rh", "2a", 0, 0, 0], ["Rh", "4e", 0, 0, 0.2493], ["Pd", "2b", 0, 0, 0.5], ["Pt", "8g", 0, 0.5, 0.1267]]}}, "run_times": {"relaxation_and_ground_state": ["The learned potential PET-MAD, first guess at the structure, which DFT may not use (8 atoms): 10 s on 4 vCPUs (AMD EPYC).", "r²SCAN single point, 16 runs: from 9 s (8 atoms, 400 k-points, light settings) to 34 s (8 atoms, 400 k-points, spin-polarised, light settings) on 4 vCPUs (AMD EPYC), summing to 5.4 min.", "r²SCAN single point, 2 runs (16 atoms, 392 k-points, spin-polarised): 27 to 29 s each on 16 vCPUs (AMD EPYC).", "r²SCAN relaxation, 6 runs (spin-polarised): from 13 s (8 atoms, 400 k-points, 5 steps) to 39 s (16 atoms, 392 k-points, 4 steps) on 16 vCPUs (AMD EPYC), summing to 2.5 min.", "r²SCAN single point, 8 runs (16 atoms, 200 k-points, spin-polarised, light settings): 60 s to 2.0 min each on 16 vCPUs, summing to 9.9 min.", "r²SCAN single point with band energies (8 atoms, 784 k-points, bands at 172 k-points, spin-polarised): 20 s on 16 vCPUs (AMD EPYC).", "r²SCAN single point with density of states (8 atoms, 144 k-points, 1,152-point k-mesh for the density of states, spin-polarised): 26 s on 4 vCPUs (AMD EPYC).", "r²SCAN+SOC single point with density of states (8 atoms, 144 k-points, 1,152-point k-mesh for the density of states): 28 s on 16 vCPUs (AMD EPYC).", "Together these used 4.2 vCPU-hours."]}}